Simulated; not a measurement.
{"formula": "RbKNa2I4", "space_group": "P2/m", "property": "Bader charges", "method": {"name": "r²SCAN+rVV10, with Bader's analysis of the density", "program": "our DFT code", "known_error": "In our tests on over 100 crystals, our DFT code's and VASP's mean charges of an element differed by 0.01 e in the median, and by about 0.3 e at most, in perchlorates, where our DFT code's match a calculation with all the electrons."}, "notes": ["A Bader charge is not an oxidation state: in a salt it's usually smaller, and in an alloy it also counts how the atoms share the space.", "Our own script averages the atoms' charges, and gives any maximum of the density on a bond between two like atoms of a non-metal or metalloid to those atoms.", "The values leave out spin–orbit coupling.", "The remaining notes are on the crystal's structure and ground state.", "The gap of a halide in r²SCAN+rVV10 is typically 25 to 35% too narrow, by our tests.", "With spin–orbit coupling a gap in r²SCAN+rVV10 is usually too narrow, so it needn't be nearer the real one than the gap without."], "structure": {"cell": {"a": 8.238, "b": 4.749, "c": 8.414, "beta": 109}, "sites": [["Rb", "1a", 0, 0, 0], ["K", "1e", 0.5, 0.5, 0], ["Na", "1f", 0, 0.5, 0.5], ["Na", "1g", 0.5, 0, 0.5], ["I", "2m", 0.2459, 0, 0.7221], ["I", "2n", 0.2659, 0.5, 0.282]], "relaxed_in": "r²SCAN+rVV10", "starting_structure": "a calculated one from the Alexandria database"}, "values": {"mean_charges_e": {"Rb": 0.81, "K": 0.83, "Na": 0.87, "I": -0.84}, "mean_basin_volumes_Å3": {"Rb": 29.0, "K": 23.0, "Na": 10.6, "I": 59.4}}, "ground_state": {"method": "r²SCAN+rVV10", "program": "our DFT code", "energy_above_hull_meV_per_atom": 16, "magnetic_order": "none"}, "run_times": {"this_property": ["Our DFT code, r²SCAN+rVV10 single point with Bader charges (8 atoms, 120 k-points): 35 s on 4 vCPUs (Intel Xeon)."]}}